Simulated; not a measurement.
{"formula": "Na2CoCl4", "space_group": "Pnma", "property": "phonon spectrum", "method": {"name": "harmonic phonons by finite displacements in r²SCAN+U", "program": "The DFT code for the forces and phonopy 4.13 for the interpolation, with our own scripts for the force constants and sums", "known_error": "In our tests of r²SCAN on magnetic insulators, mostly with a U, the highest optical frequency at Γ, without any longitudinal shift, was typically 1% from the measured one and at worst 35% (17 crystals), and the entropy, which lacks the spins' part, up to 22% too low (4)."}, "notes": ["The force constants are from frozen waves at 8 distinct wavevectors, on a superlattice that is at least 12 Å across.", "The LO–TO splitting is from Born charges and ε∞ found by perturbation theory with PBEsol+U, on the crystal as relaxed in PBEsol+U, with a U of 3.32 eV on Co, so the longitudinal modes and the highest frequency are less sure than the rest.", "The optical frequencies at Γ are without the shift of the longitudinal modes.", "The sums over the modes are given whether or not the crystal survives to each temperature, and leave out anharmonicity, thermal expansion and the spins' part.", "An instability between the calculated wavevectors could be missed, as could a weak one to a uniform strain.", "The Debye temperature is that of a Debye spectrum with the same mean frequency, and can lie far from the usual one, which rests on the sound waves.", "The dispersion's lines are in the reciprocal axes of the conventional cell, and run from Γ up to the wave that doubles the primitive cell. A point with * is interpolated, which is least sure for the lowest branches, and can make a real mode imaginary. At ζ = 0 the longitudinal modes have their shift for that direction.", "Wavevectors q are in the reciprocal axes of the conventional cell.", "The remaining notes are on the crystal's structure and ground state.", "In our tests on five chlorides and bromides, the gap in r²SCAN with a U was up to 1.5 eV too narrow.", "r²SCAN+U can choose the wrong magnetic order, or give one to a crystal that really has none."], "caution": "The crystal's structure or ground state is in some doubt; see the notes after the results.", "values": {"has_imaginary_modes": false, "highest_frequency_cm-1": 339, "optical_frequencies_at_gamma_cm-1": [34, 43, 47, 49, 53, 55, 60, 61, 61, 65, 72, 79, 81, 82, 83, 88, 88, 94, 95, 97, 100, 102, 102, 106, 106, 106, 107, 110, 110, 115, 118, 120, 125, 127, 128, 135, 138, 142, 148, 151, 153, 155, 159, 162, 162, 163, 164, 165, 166, 167, 167, 168, 169, 171, 171, 172, 176, 184, 185, 186, 192, 192, 201, 207, 210, 274, 275, 275, 277, 288, 291, 291, 291, 297, 299, 300, 316, 316, 319, 319, 321], "highest_longitudinal_frequency_at_gamma_cm-1": 339, "frequencies_at_zone_boundary_cm-1": {"q = (1/2, 0, 0)": [21, 21, 24, 24, 38, 38, 51, 51, 59, 59, 60, 60, 71, 71, 77, 77, 87, 87, 89, 89, 91, 91, 95, 95, 103, 103, 106, 106, 109, 109, 111, 111, 116, 116, 122, 122, 129, 129, 138, 138, 145, 145, 151, 151, 157, 157, 162, 162, 164, 164, 166, 166, 167, 167, 167, 167, 173, 173, 180, 180, 185, 185, 192, 192, 200, 200, 212, 212, 275, 275, 276, 276, 290, 290, 291, 291, 300, 300, 316, 316, 318, 318, 321, 321], "q = (0, 1/2, 0)": [36, 36, 39, 39, 45, 45, 50, 50, 57, 57, 59, 59, 70, 70, 71, 71, 87, 87, 90, 90, 100, 100, 101, 101, 104, 104, 110, 110, 112, 112, 116, 116, 120, 120, 121, 121, 125, 125, 133, 133, 138, 138, 147, 147, 156, 156, 158, 158, 160, 160, 162, 162, 168, 168, 168, 168, 172, 172, 178, 178, 186, 186, 187, 187, 207, 207, 211, 211, 274, 274, 277, 277, 290, 290, 290, 290, 311, 311, 312, 312, 317, 317, 319, 319], "q = (1/2, 1/2, 0)": [37, 37, 37, 37, 46, 46, 46, 46, 62, 62, 62, 62, 68, 68, 68, 68, 90, 90, 90, 90, 100, 100, 100, 100, 108, 108, 108, 108, 113, 113, 113, 113, 119, 119, 119, 119, 130, 130, 130, 130, 142, 142, 142, 142, 159, 159, 159, 159, 162, 162, 162, 162, 167, 167, 167, 167, 174, 174, 174, 174, 187, 187, 187, 187, 209, 209, 209, 209, 276, 276, 276, 276, 290, 290, 290, 290, 311, 311, 311, 311, 318, 318, 318, 318], "q = (1/2, 0, 1/2)": [38, 38, 44, 44, 45, 45, 53, 53, 54, 54, 58, 58, 62, 62, 72, 72, 83, 83, 87, 87, 98, 98, 99, 99, 99, 99, 99, 99, 119, 119, 121, 121, 124, 124, 125, 125, 132, 132, 132, 132, 137, 137, 140, 140, 149, 149, 160, 160, 160, 160, 164, 164, 164, 164, 172, 172, 174, 174, 177, 177, 186, 186, 192, 192, 194, 194, 215, 215, 278, 278, 280, 280, 294, 294, 294, 294, 296, 296, 299, 299, 324, 324, 334, 334], "q = (0, 0, 1/2)": [38, 38, 44, 44, 48, 48, 51, 51, 51, 51, 56, 56, 65, 65, 71, 71, 82, 82, 85, 85, 97, 97, 99, 99, 102, 102, 103, 103, 117, 117, 119, 119, 125, 125, 125, 125, 129, 129, 132, 132, 136, 136, 143, 143, 150, 150, 161, 161, 161, 161, 162, 162, 165, 165, 172, 172, 174, 174, 176, 176, 181, 181, 192, 192, 196, 196, 215, 215, 278, 278, 280, 280, 292, 292, 294, 294, 296, 296, 300, 300, 323, 323, 334, 334], "q = (1/2, 1/2, 1/2)": [45, 45, 45, 45, 57, 57, 57, 57, 62, 62, 62, 62, 70, 70, 70, 70, 79, 79, 79, 79, 85, 85, 85, 85, 111, 111, 111, 111, 115, 115, 115, 115, 127, 127, 127, 127, 131, 131, 131, 131, 143, 143, 143, 143, 157, 157, 157, 157, 162, 162, 162, 162, 166, 166, 166, 166, 172, 172, 172, 172, 189, 189, 189, 189, 200, 200, 200, 200, 279, 279, 279, 279, 294, 294, 294, 294, 301, 301, 301, 301, 326, 326, 326, 326], "q = (0, 1/2, 1/2)": [48, 48, 50, 50, 54, 54, 56, 56, 59, 59, 62, 62, 70, 70, 70, 70, 74, 74, 78, 78, 87, 87, 93, 93, 103, 103, 108, 108, 117, 117, 124, 124, 124, 124, 125, 125, 127, 127, 133, 133, 145, 145, 145, 145, 156, 156, 158, 158, 160, 160, 164, 164, 165, 165, 166, 166, 172, 172, 175, 175, 181, 181, 193, 193, 199, 199, 202, 202, 278, 278, 279, 279, 291, 291, 297, 297, 300, 300, 302, 302, 325, 325, 327, 327]}, "dispersion_cm-1": {"(ζ, 0, 0)": {"ζ = 0": [0, 0, 0, 34, 43, 47, 49, 53, 55, 60, 61, 61, 65, 72, 79, 81, 82, 83, 88, 88, 94, 95, 97, 100, 102, 102, 106, 106, 106, 107, 110, 110, 115, 118, 120, 125, 127, 128, 135, 138, 146, 148, 151, 153, 155, 159, 162, 162, 163, 164, 165, 166, 167, 167, 169, 170, 171, 171, 176, 183, 184, 185, 192, 192, 199, 201, 210, 213, 274, 275, 275, 277, 288, 291, 291, 291, 299, 300, 316, 317, 317, 319, 319, 322], "ζ = 1/4*": [11, 12, 20, 30, 36, 48, 53, 53, 54, 57, 62, 63, 64, 73, 77, 79, 84, 85, 88, 91, 92, 92, 94, 99, 102, 102, 106, 106, 107, 110, 110, 112, 113, 118, 120, 123, 130, 130, 133, 140, 145, 149, 151, 152, 154, 159, 162, 163, 163, 165, 165, 166, 167, 167, 168, 168, 172, 172, 178, 183, 184, 185, 192, 192, 199, 201, 210, 213, 274, 275, 275, 277, 289, 290, 291, 291, 299, 300, 316, 317, 317, 318, 320, 321], "ζ = 1/2": [21, 21, 24, 24, 38, 38, 51, 51, 59, 59, 60, 60, 71, 71, 77, 77, 87, 87, 89, 89, 91, 91, 95, 95, 103, 103, 106, 106, 109, 109, 111, 111, 116, 116, 122, 122, 129, 129, 138, 138, 145, 145, 151, 151, 157, 157, 162, 162, 164, 164, 166, 166, 167, 167, 167, 167, 173, 173, 180, 180, 185, 185, 192, 192, 200, 200, 212, 212, 275, 275, 276, 276, 290, 290, 291, 291, 300, 300, 316, 316, 318, 318, 321, 321]}, "(0, ζ, 0)": {"ζ = 0": [0, 0, 0, 34, 43, 47, 49, 53, 56, 60, 61, 61, 65, 72, 79, 81, 83, 83, 88, 90, 94, 95, 97, 100, 102, 102, 106, 106, 106, 107, 110, 110, 116, 118, 120, 125, 127, 128, 135, 138, 142, 148, 151, 153, 155, 159, 162, 162, 163, 164, 166, 166, 167, 168, 169, 171, 171, 172, 176, 177, 183, 185, 186, 192, 201, 207, 210, 213, 274, 275, 275, 277, 288, 291, 291, 297, 299, 300, 316, 316, 317, 319, 319, 321], "ζ = 1/4*": [19, 20, 34, 38, 44, 47, 49, 50, 56, 60, 63, 66, 66, 67, 70, 80, 81, 87, 88, 90, 95, 97, 100, 101, 104, 106, 106, 107, 109, 110, 113, 114, 116, 119, 121, 124, 125, 127, 132, 133, 146, 149, 149, 149, 152, 157, 157, 157, 159, 163, 164, 166, 166, 167, 170, 171, 174, 175, 176, 176, 184, 186, 186, 190, 204, 208, 209, 212, 274, 275, 276, 277, 289, 290, 290, 293, 305, 305, 314, 316, 317, 318, 318, 320], "ζ = 1/2": [36, 36, 39, 39, 45, 45, 50, 50, 57, 57, 59, 59, 70, 70, 71, 71, 87, 87, 90, 90, 100, 100, 101, 101, 104, 104, 110, 110, 112, 112, 116, 116, 120, 120, 121, 121, 125, 125, 133, 133, 138, 138, 147, 147, 156, 156, 158, 158, 160, 160, 162, 162, 168, 168, 168, 168, 172, 172, 178, 178, 186, 186, 187, 187, 207, 207, 211, 211, 274, 274, 277, 277, 290, 290, 290, 290, 311, 311, 312, 312, 317, 317, 319, 319]}, "(0, 0, ζ)": {"ζ = 0": [0, 0, 0, 34, 43, 47, 49, 53, 55, 60, 61, 61, 65, 72, 79, 81, 82, 83, 88, 88, 94, 95, 97, 100, 102, 102, 106, 106, 106, 107, 110, 110, 115, 118, 120, 125, 127, 128, 137, 138, 142, 148, 151, 153, 155, 159, 162, 163, 164, 165, 166, 166, 167, 167, 168, 169, 171, 172, 175, 179, 185, 186, 192, 192, 198, 201, 207, 224, 274, 275, 277, 277, 288, 291, 291, 291, 297, 299, 300, 316, 319, 319, 321, 339], "ζ = 1/4*": [25, 26, 36, 45, 46, 48, 49, 50, 54, 55, 58, 64, 68, 71, 72, 74, 79, 80, 87, 88, 90, 91, 95, 99, 100, 104, 109, 110, 114, 114, 114, 115, 118, 119, 119, 122, 124, 132, 137, 138, 142, 144, 147, 148, 151, 155, 158, 159, 162, 164, 165, 166, 167, 167, 169, 171, 172, 174, 177, 177, 180, 186, 192, 192, 194, 199, 210, 221, 276, 276, 279, 280, 290, 291, 292, 293, 297, 297, 299, 309, 320, 322, 327, 338], "ζ = 1/2": [38, 38, 44, 44, 48, 48, 51, 51, 51, 51, 56, 56, 65, 65, 71, 71, 82, 82, 85, 85, 97, 97, 99, 99, 102, 102, 103, 103, 117, 117, 119, 119, 125, 125, 125, 125, 129, 129, 132, 132, 136, 136, 143, 143, 150, 150, 161, 161, 161, 161, 162, 162, 165, 165, 172, 172, 174, 174, 176, 176, 181, 181, 192, 192, 196, 196, 215, 215, 278, 278, 280, 280, 292, 292, 294, 294, 296, 296, 300, 300, 323, 323, 334, 334]}}, "density_of_states": {"bin_width_cm-1": 20, "percent_of_modes": [0, 2, 9, 8, 8, 11, 10, 8, 15, 6, 3, 0, 0, 5, 6, 5, 4]}, "mean_frequency_cm-1": 155, "mean_frequency_by_element_cm-1": {"Na": 147, "Co": 176, "Cl": 154}, "debye_temperature_of_the_mean_frequency_K": 298, "widest_gap_cm-1": 50, "branch_groups": [{"branches": 68, "range_cm-1": [0, 224], "kinetic_energy_percent": {"Cl": 55, "Na": 35, "Co": 10}}, {"branches": 4, "range_cm-1": [274, 280], "kinetic_energy_percent": {"Cl": 97}}, {"branches": 12, "range_cm-1": [288, 339], "kinetic_energy_percent": {"Cl": 58, "Co": 41}}], "zero_point_energy_meV_per_atom": 28.9, "vibrational_free_energy_meV_per_atom": {"50 K": 28, "100 K": 23, "200 K": 1, "298 K": -32, "600 K": -177, "1000 K": -428}, "vibrational_entropy_J_per_K_mol_atoms": {"50 K": 5.1, "100 K": 14.0, "200 K": 27.7, "298 K": 36.8, "600 K": 53.7, "1000 K": 66.3}, "isochoric_heat_capacity_J_per_K_mol_atoms": {"50 K": 8.9, "100 K": 16.7, "200 K": 22.1, "298 K": 23.5, "600 K": 24.6, "1000 K": 24.8}, "isochoric_specific_heat_at_298_K_J_per_g_K": 0.668, "mean_on_site_force_constant_N_per_m": {"Na": 33, "Co": 154, "Cl": 65}, "rms_displacement_along_one_axis_at_298_K_Å": {"Na": 0.175, "Co": 0.149, "Cl": 0.165}, "rms_displacement_along_one_axis_at_0_K_Å": {"Na": 0.078, "Co": 0.054, "Cl": 0.067}, "rms_displacement_by_axis_at_298_K_Å": {"Na": {"a": 0.182, "b": 0.175, "c": 0.169}, "Co": {"a": 0.158, "b": 0.158, "c": 0.129}, "Cl": {"a": 0.172, "b": 0.171, "c": 0.153}}}, "structure": {"cell": {"a": 13.681, "b": 8.031, "c": 6.403}, "sites": [["Na", "4a", 0, 0, 0], ["Na", "4c", 0.2308, 0.25, 0.4912], ["Co", "4c", 0.4089, 0.25, 0.9102], ["Cl", "4c", 0.0631, 0.25, 0.7321], ["Cl", "4c", 0.4089, 0.25, 0.2646], ["Cl", "8d", 0.1658, 0.5247, 0.2598]], "relaxed_in": "r²SCAN+U (U = 2.3 eV on Co)", "starting_structure": "a calculated one from the Materials Project"}, "ground_state": {"method": "r²SCAN+U", "program": "dft", "energy_above_hull_meV_per_atom": 6, "magnetic_order": "antiferromagnetic", "kind_of_order_is_decided_in_this_method": false}, "notes_on_the_results": {"notes": ["The zone's boundary is listed only where a wave doubles the cell. The softest mode there has 58% of its kinetic energy on Cl, 24% on Co and 18% on Na, and moves the atoms mostly along b.", "The forces are those of its calculated antiferromagnetic order at 0 K.", "The remaining notes are on the crystal's structure and ground state.", "The magnetic order is undecided, since the lowest states are too close to rank with confidence.", "The gap depends on the order: in r²SCAN+U and on the same k-points, another state, with a net moment of 3.0 μB per formula unit, has a gap that is 0.11 eV narrower."]}, "run_times": {"this_property": ["r²SCAN+U single point, 115 runs (spin-polarised): from 34 s (28 atoms, 32 k-points) to 4.7 min (56 atoms, 16 k-points) on 16 vCPUs, summing to 2.6 h.", "PBEsol+U single point, 2 runs (28 atoms, 18 k-points, spin-polarised): 42 to 43 s each on 4 vCPUs (AMD EPYC).", "PBEsol+U single point (28 atoms, 60 k-points, spin-polarised): 35 s on 16 vCPUs (AMD EPYC).", "PBEsol+U search for the lowest filling of the orbitals (28 atoms, 4 k-points, spin-polarised, light settings): 64 s on 4 vCPUs (AMD EPYC).", "PBEsol+U relaxation (28 atoms, 18 k-points, spin-polarised, 4 steps): 24 s on 16 vCPUs (AMD EPYC).", "PBEsol+U single point with band energies, 2 runs (28 atoms, 60 k-points, spin-polarised): 46 s (bands at 26 k-points) and 78 s (bands at 80 k-points) on 16 vCPUs (AMD EPYC).", "PBEsol+U DFPT permittivity and Born charges with their ground state (28 atoms, 24 k-points, further k-points of its own for the field's response, spin-polarised): 1.8 min on 16 vCPUs (AMD EPYC).", "phonopy, phonon spectrum and thermal properties from given force constants (28 atoms): 4 s on 4 vCPUs (AMD EPYC).", "phonopy, phonon density of states from given force constants (28 atoms): 2 s on 4 vCPUs (AMD EPYC).", "phonopy, phonon dispersion from given force constants (28 atoms): 1 s on 4 vCPUs (AMD EPYC).", "Together these used 43 vCPU-hours."]}}